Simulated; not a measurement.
{"formula": "MgMnVF6", "space_group": "P4_2nm", "property": "phonon spectrum", "method": {"name": "harmonic phonons by finite displacements in r²SCAN+U", "program": "The DFT code for the forces and phonopy 4.13 for the interpolation, with our own scripts for the force constants and sums", "known_error": "In our tests of r²SCAN on magnetic insulators, mostly with a U, the highest optical frequency at Γ, without any longitudinal shift, was typically 1% from the measured one and at worst 35% (17 crystals), and the entropy, which lacks the spins' part, up to 22% too low (4)."}, "notes": ["The force constants are from frozen waves at 6 distinct wavevectors, on a superlattice that is at least 9 Å across.", "The LO–TO splitting is from Born charges and ε∞ found by perturbation theory with PBEsol+U, on the crystal as relaxed in PBEsol+U, with a U of 3.9 eV on Mn and 2.4 eV on V, so the longitudinal modes and the highest frequency are less sure than the rest.", "The optical frequencies at Γ are without the shift of the longitudinal modes.", "On a superlattice under 10 Å across the displacements may be off by 5% or more, since it has few of the long waves on which they rest.", "The sums over the modes are given whether or not the crystal survives to each temperature, and leave out anharmonicity, thermal expansion and the spins' part.", "The forces are those of its calculated ferrimagnetic order at 0 K.", "An instability between the calculated wavevectors could be missed, as could a weak one to a uniform strain.", "The Debye temperature is that of a Debye spectrum with the same mean frequency, and can lie far from the usual one, which rests on the sound waves.", "The dispersion's lines are in the reciprocal axes of the conventional cell, and run from Γ up to the wave that doubles the primitive cell. A point with * is interpolated, which is least sure for the lowest branches, and can make a real mode imaginary. At ζ = 0 the longitudinal modes have their shift for that direction. On a superlattice under 10 Å across, a low mode with * can be off by half or more, as one was in our test of HfVGe.", "The remaining notes are on the crystal's structure and ground state.", "In our tests on five chlorides and bromides, the gap in r²SCAN with a U was up to 1.5 eV too narrow. We have tested no fluoride, whose gap may be several eV too narrow.", "r²SCAN+U can choose the wrong magnetic order, or give one to a crystal that really has none."], "structure": {"cell": {"a": 4.783, "c": 9.566}, "sites": [["Mg", "2a", 0, 0, 0], ["Mn", "2a", 0, 0, 0.3334], ["V", "2a", 0, 0, 0.6658], ["F", "4c", 0.1897, 0.1897, 0.8395], ["F", "4c", 0.1932, 0.1932, 0.1576], ["F", "4c", 0.2057, 0.2057, 0.5018]], "relaxed_in": "r²SCAN+U (U = 1.7 eV on Mn and 1 eV on V)", "starting_structure": "a calculated one from the Alexandria database"}, "values": {"has_imaginary_modes": false, "highest_frequency_cm-1": 557, "optical_frequencies_at_gamma_cm-1": [61, 102, 102, 116, 116, 124, 150, 152, 152, 152, 188, 188, 191, 191, 195, 206, 229, 229, 235, 240, 244, 256, 275, 275, 296, 296, 318, 318, 322, 340, 340, 347, 354, 354, 360, 370, 382, 396, 399, 399, 409, 422, 422, 423, 435, 435, 471, 484, 491, 500, 535], "highest_longitudinal_frequency_at_gamma_cm-1": 557, "frequencies_at_zone_boundary_cm-1": {"Z": [50, 50, 57, 57, 88, 88, 118, 118, 135, 135, 168, 168, 176, 176, 178, 178, 197, 197, 199, 199, 212, 212, 240, 240, 279, 279, 306, 306, 313, 313, 318, 318, 331, 331, 357, 357, 359, 359, 380, 380, 398, 398, 413, 413, 422, 422, 434, 434, 474, 474, 494, 494, 546, 546], "A": [80, 80, 95, 95, 104, 104, 140, 151, 151, 152, 154, 156, 160, 160, 165, 165, 168, 171, 176, 187, 209, 209, 221, 221, 291, 291, 292, 299, 321, 321, 337, 346, 346, 347, 350, 350, 368, 377, 377, 380, 405, 406, 406, 413, 424, 424, 435, 435, 454, 462, 477, 487, 489, 500], "M": [81, 81, 83, 83, 109, 109, 126, 126, 145, 145, 153, 153, 155, 155, 165, 165, 181, 181, 182, 182, 219, 219, 254, 254, 275, 275, 285, 285, 323, 323, 335, 335, 343, 343, 359, 359, 365, 365, 375, 375, 409, 409, 412, 412, 424, 424, 437, 437, 456, 456, 480, 480, 497, 497], "X": [99, 99, 112, 112, 123, 123, 129, 129, 139, 139, 147, 147, 168, 168, 176, 176, 202, 202, 203, 203, 218, 218, 252, 252, 264, 264, 283, 283, 299, 299, 318, 318, 325, 325, 342, 342, 353, 353, 364, 364, 398, 398, 421, 421, 436, 436, 460, 460, 466, 466, 484, 484, 535, 535], "R": [104, 104, 111, 111, 121, 121, 131, 131, 139, 139, 162, 162, 171, 171, 181, 181, 192, 192, 200, 200, 208, 208, 248, 248, 255, 255, 291, 291, 296, 296, 316, 316, 327, 327, 342, 342, 359, 359, 382, 382, 407, 407, 418, 418, 425, 425, 438, 438, 469, 469, 508, 508, 525, 525]}, "dispersion_cm-1": {"(ζ, 0, 0)": {"ζ = 0": [0, 0, 0, 61, 102, 102, 116, 116, 124, 150, 152, 152, 156, 188, 190, 191, 195, 206, 212, 229, 232, 235, 240, 244, 256, 275, 279, 296, 297, 318, 319, 322, 340, 344, 347, 354, 355, 360, 370, 382, 396, 399, 399, 409, 422, 423, 425, 435, 471, 484, 491, 500, 535, 557], "ζ = 1/4*": [52, 78, 83, 98, 107, 115, 117, 126, 128, 136, 150, 152, 162, 173, 187, 188, 199, 200, 217, 219, 222, 231, 235, 241, 266, 279, 285, 290, 294, 304, 322, 325, 330, 334, 338, 347, 352, 354, 369, 376, 391, 399, 406, 422, 424, 427, 438, 456, 471, 479, 488, 507, 515, 552], "ζ = 1/2": [99, 99, 112, 112, 123, 123, 129, 129, 139, 139, 147, 147, 168, 168, 176, 176, 202, 202, 203, 203, 218, 218, 252, 252, 264, 264, 283, 283, 299, 299, 318, 318, 325, 325, 342, 342, 353, 353, 364, 364, 398, 398, 421, 421, 436, 436, 460, 460, 466, 466, 484, 484, 535, 535]}, "(ζ, ζ, 0)": {"ζ = 0": [0, 0, 0, 61, 102, 102, 116, 116, 124, 150, 152, 152, 156, 188, 190, 191, 195, 206, 212, 229, 232, 235, 240, 244, 256, 275, 279, 296, 297, 318, 319, 322, 340, 344, 347, 354, 355, 360, 370, 382, 396, 399, 399, 409, 422, 423, 425, 435, 471, 484, 491, 500, 535, 557], "ζ = 1/4*": [50, 71, 91, 107, 116, 119, 122, 136, 136, 148, 148, 155, 156, 172, 177, 179, 187, 189, 207, 209, 216, 219, 245, 252, 270, 272, 283, 290, 300, 312, 313, 328, 329, 339, 346, 354, 356, 357, 362, 386, 392, 405, 411, 422, 424, 436, 443, 449, 462, 468, 484, 502, 510, 537], "ζ = 1/2": [81, 81, 83, 83, 109, 109, 126, 126, 145, 145, 153, 153, 155, 155, 165, 165, 181, 181, 182, 182, 219, 219, 254, 254, 275, 275, 285, 285, 323, 323, 335, 335, 343, 343, 359, 359, 365, 365, 375, 375, 409, 409, 412, 412, 424, 424, 437, 437, 456, 456, 480, 480, 497, 497]}, "(0, 0, ζ)": {"ζ = 0": [0, 0, 0, 61, 102, 102, 116, 116, 124, 150, 152, 152, 152, 188, 188, 191, 191, 195, 206, 229, 229, 235, 244, 247, 256, 275, 275, 296, 296, 318, 318, 325, 340, 340, 354, 354, 358, 360, 378, 382, 399, 399, 403, 422, 422, 423, 435, 435, 470, 484, 487, 500, 535, 548], "ζ = 1/4*": [27, 27, 60, 69, 81, 81, 110, 130, 130, 157, 157, 160, 161, 178, 185, 185, 190, 193, 193, 221, 221, 230, 236, 243, 277, 277, 281, 301, 301, 318, 318, 329, 335, 335, 354, 357, 357, 360, 379, 381, 399, 399, 405, 420, 422, 422, 435, 435, 471, 480, 489, 498, 539, 548], "ζ = 1/2": [50, 50, 57, 57, 88, 88, 118, 118, 135, 135, 168, 168, 176, 176, 178, 178, 197, 197, 199, 199, 212, 212, 240, 240, 279, 279, 306, 306, 313, 313, 318, 318, 331, 331, 357, 357, 359, 359, 380, 380, 398, 398, 413, 413, 422, 422, 434, 434, 474, 474, 494, 494, 546, 546]}}, "density_of_states": {"bin_width_cm-1": 40, "percent_of_modes": [0, 2, 9, 11, 13, 9, 3, 10, 13, 6, 12, 5, 5, 2]}, "mean_frequency_cm-1": 284, "mean_frequency_by_element_cm-1": {"Mg": 341, "Mn": 203, "V": 262, "F": 292}, "debye_temperature_of_the_mean_frequency_K": 546, "widest_gap_cm-1": 0, "zero_point_energy_meV_per_atom": 52.9, "vibrational_free_energy_meV_per_atom": {"50 K": 53, "100 K": 51, "200 K": 41, "298 K": 22, "600 K": -75, "1000 K": -261}, "vibrational_entropy_J_per_K_mol_atoms": {"50 K": 1.2, "100 K": 5.3, "200 K": 14.6, "298 K": 22.3, "600 K": 38.2, "1000 K": 50.6}, "isochoric_heat_capacity_J_per_K_mol_atoms": {"50 K": 3.1, "100 K": 9.3, "200 K": 17.5, "298 K": 21.0, "600 K": 23.8, "1000 K": 24.5}, "isochoric_specific_heat_at_298_K_J_per_g_K": 0.772, "mean_on_site_force_constant_N_per_m": {"Mg": 187, "Mn": 169, "V": 253, "F": 114}, "rms_displacement_along_one_axis_at_298_K_Å": {"Mg": 0.084, "Mn": 0.087, "V": 0.077, "F": 0.107}, "rms_displacement_along_one_axis_at_0_K_Å": {"Mg": 0.051, "Mn": 0.044, "V": 0.041, "F": 0.063}, "rms_displacement_by_axis_at_298_K_Å": {"Mg": {"c": 0.077, "perpendicular to c": 0.087}, "Mn": {"c": 0.079, "perpendicular to c": 0.091}, "V": {"c": 0.073, "perpendicular to c": 0.079}, "F": {"c": 0.093, "perpendicular to c": 0.113}}}, "ground_state": {"method": "r²SCAN+U", "program": "dft", "energy_above_hull_meV_per_atom": 5, "magnetic_order": "ferrimagnetic"}, "notes_on_the_results": {"notes": ["The zone's boundary is listed only where a wave doubles the cell. The softest mode there has 45% of its kinetic energy on F, 27% on Mn and 19% on V, and moves the atoms mostly perpendicular to c.", "The spectrum has no gap wider than 6 cm⁻¹."]}, "run_times": {"this_property": ["r²SCAN+U single point (18 atoms, 128 k-points, spin-polarised): 46 s on 4 vCPUs (AMD EPYC).", "r²SCAN+U single point, 73 runs (spin-polarised): from 22 s (18 atoms, 128 k-points) to 85 s (36 atoms, 64 k-points) on 16 vCPUs (AMD EPYC), summing to 62 min.", "PBEsol+U single point, 2 runs (18 atoms, spin-polarised): 15 s (75 k-points) and 26 s (192 k-points) on 4 vCPUs (AMD EPYC).", "PBEsol+U relaxation (18 atoms, 75 k-points, spin-polarised, 5 steps): 12 s on 16 vCPUs (AMD EPYC).", "PBEsol+U single point with band energies (18 atoms, 192 k-points, bands at 46 k-points, spin-polarised): 18 s on 16 vCPUs (AMD EPYC).", "PBEsol+U single point with band energies (18 atoms, 192 k-points, bands at 3 k-points, spin-polarised): 25 s on 4 vCPUs (AMD EPYC).", "PBEsol+U DFPT permittivity and Born charges with their ground state (18 atoms, 64 k-points, further k-points of its own for the field's response, spin-polarised): 25 s on 16 vCPUs (AMD EPYC).", "phonopy, phonon spectrum and thermal properties from given force constants (18 atoms): 3 s on 4 vCPUs (AMD EPYC).", "phonopy, phonon density of states from given force constants (18 atoms): 2 s on 4 vCPUs (AMD EPYC).", "phonopy, phonon dispersion from given force constants (18 atoms): 2 s on 4 vCPUs (AMD EPYC).", "Together these used 17 vCPU-hours."]}}